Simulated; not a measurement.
{"formula": "Bi2O3", "space_group": "P4_2/nmc", "property": "phonon spectrum", "method": {"name": "harmonic phonons by finite displacements in r²SCAN", "program": "Our DFT code for the forces and phonopy 4.13 for the interpolation, with our own scripts for the force constants and sums", "known_error": "In our tests of r²SCAN, 11 of 136 crystals with a measured structure had an imaginary mode, and in 7 crystals whose lowest mode was at 20i to 73i cm⁻¹, VASP's lay within 9 cm⁻¹ of it."}, "notes": ["The force constants are from frozen waves at 6 distinct wavevectors, on a superlattice that is at least 11 Å across.", "The LO–TO splitting is from Born charges and ε∞ found by perturbation theory in our DFT code with r²SCAN.", "The optical frequencies at Γ are without the shift of the longitudinal modes.", "The zone's boundary is listed only where a wave doubles the cell.", "The dispersion's lines are in the reciprocal axes of the conventional cell, and run from Γ up to the wave that doubles the primitive cell. A point with * is interpolated, which is least sure for the lowest branches, and can make a real mode imaginary. At ζ = 0 the longitudinal modes have their shift for that direction.", "A negative frequency is an imaginary one.", "The vibrations are calculated without spin–orbit coupling, which can shift them with such heavy atoms.", "The remaining notes are on the crystal's structure and ground state.", "A measured crystal that otherwise matches it is reported with a distortion to a lower symmetry, which the calculated one lacks.", "The gap in r²SCAN is typically 20 to 30% too narrow, by our tests.", "With spin–orbit coupling a gap in r²SCAN is usually too narrow, so it needn't be nearer the real one than the gap without."], "caution": "Some of these results are doubtful; see the notes after them.", "structure": {"origin_choice": 2, "cell": {"a": 7.762, "c": 5.665}, "sites": [["Bi", "8g", 0.25, 0.0047, 0.0062], ["O", "4d", 0.25, 0.25, 0.3517], ["O", "8f", 0.5499, 0.4501, 0.25]], "relaxed_in": "r²SCAN", "starting_structure": "a calculated one from the Open Quantum Materials Database"}, "values": {"has_imaginary_modes": true, "most_imaginary_frequency_cm-1": -36, "most_imaginary_at": "Γ", "highest_frequency_cm-1": 675, "optical_frequencies_at_gamma_cm-1": [-36, -10, 23, 42, 42, 58, 58, 66, 68, 68, 95, 95, 99, 99, 104, 123, 127, 128, 131, 133, 141, 161, 163, 163, 168, 174, 186, 186, 192, 224, 224, 244, 244, 255, 282, 282, 288, 288, 301, 301, 315, 321, 364, 455, 458, 479, 498, 498, 502, 502, 512, 564, 584, 629, 629, 652, 652], "highest_longitudinal_frequency_at_gamma_cm-1": 658, "frequencies_at_zone_boundary_cm-1": {"X": [-26, -26, 32, 32, 40, 40, 67, 67, 71, 71, 75, 75, 81, 81, 89, 89, 106, 106, 124, 124, 129, 129, 134, 134, 140, 140, 170, 170, 174, 174, 208, 208, 208, 208, 252, 252, 264, 264, 298, 298, 304, 304, 318, 318, 365, 365, 460, 460, 479, 479, 507, 507, 538, 538, 583, 583, 640, 640, 657, 657], "M": [6, 6, 55, 55, 56, 56, 64, 64, 68, 68, 76, 76, 93, 93, 93, 93, 100, 100, 103, 103, 126, 126, 128, 128, 145, 145, 158, 158, 178, 178, 206, 206, 222, 222, 250, 250, 264, 264, 296, 296, 304, 304, 321, 321, 371, 371, 454, 454, 482, 482, 495, 495, 551, 551, 582, 582, 645, 645, 655, 655], "Z": [18, 18, 31, 31, 31, 31, 44, 44, 51, 51, 74, 74, 75, 75, 91, 91, 99, 99, 120, 120, 124, 124, 133, 133, 153, 153, 157, 157, 172, 172, 215, 215, 225, 225, 251, 251, 254, 254, 302, 302, 312, 312, 335, 335, 399, 399, 433, 433, 488, 488, 495, 495, 497, 497, 622, 622, 634, 634, 640, 640], "R": [24, 24, 45, 45, 51, 51, 55, 55, 60, 60, 73, 73, 81, 81, 85, 85, 94, 94, 124, 124, 135, 135, 137, 137, 151, 151, 169, 169, 184, 184, 204, 204, 221, 221, 232, 232, 274, 274, 297, 297, 310, 310, 335, 335, 404, 404, 411, 411, 489, 489, 496, 496, 547, 547, 554, 554, 637, 637, 664, 664], "A": [41, 41, 41, 41, 45, 45, 45, 45, 75, 75, 80, 80, 87, 87, 104, 104, 104, 104, 134, 134, 136, 136, 136, 136, 155, 155, 180, 180, 193, 193, 195, 195, 195, 195, 220, 220, 300, 300, 300, 300, 304, 304, 332, 332, 403, 403, 403, 403, 487, 487, 506, 506, 549, 549, 549, 549, 626, 626, 675, 675]}, "dispersion_cm-1": {"(ζ, 0, 0)": {"ζ = 0": [-36, -10, 0, 0, 0, 23, 42, 58, 58, 66, 68, 68, 78, 95, 95, 99, 103, 104, 123, 127, 128, 131, 133, 141, 161, 163, 168, 172, 174, 186, 192, 204, 224, 224, 244, 244, 255, 282, 288, 288, 301, 301, 315, 321, 362, 364, 455, 458, 479, 498, 502, 502, 512, 564, 579, 584, 629, 652, 652, 656], "ζ = 1/4*": [-31, -15, 21, 22, 26, 34, 58, 62, 63, 63, 73, 74, 78, 87, 94, 94, 98, 117, 122, 124, 128, 130, 131, 135, 148, 160, 165, 169, 180, 184, 192, 194, 222, 226, 243, 254, 256, 274, 291, 293, 301, 304, 316, 320, 364, 364, 455, 464, 470, 494, 503, 510, 515, 557, 581, 584, 632, 649, 654, 657], "ζ = 1/2": [-26, -26, 32, 32, 40, 40, 67, 67, 71, 71, 75, 75, 81, 81, 89, 89, 106, 106, 124, 124, 129, 129, 134, 134, 140, 140, 170, 170, 174, 174, 208, 208, 208, 208, 252, 252, 264, 264, 298, 298, 304, 304, 318, 318, 365, 365, 460, 460, 479, 479, 507, 507, 538, 538, 583, 583, 640, 640, 657, 657]}, "(ζ, ζ, 0)": {"ζ = 0": [-36, -10, 0, 0, 0, 23, 42, 58, 58, 66, 68, 68, 78, 95, 95, 99, 103, 104, 123, 127, 128, 131, 133, 141, 161, 163, 168, 172, 174, 186, 192, 204, 224, 224, 244, 244, 255, 282, 288, 288, 301, 301, 315, 321, 362, 364, 455, 458, 479, 498, 502, 502, 512, 564, 579, 584, 629, 652, 652, 656], "ζ = 1/4*": [-23, 9, 30, 37, 37, 45, 57, 58, 67, 70, 72, 72, 81, 88, 93, 95, 95, 117, 123, 124, 124, 127, 129, 131, 138, 158, 161, 174, 175, 180, 184, 208, 224, 231, 240, 255, 256, 274, 295, 296, 298, 304, 317, 320, 366, 366, 455, 465, 469, 491, 499, 504, 528, 556, 581, 584, 639, 649, 653, 655], "ζ = 1/2": [6, 6, 55, 55, 56, 56, 64, 64, 68, 68, 76, 76, 93, 93, 93, 93, 100, 100, 103, 103, 126, 126, 128, 128, 145, 145, 158, 158, 178, 178, 206, 206, 222, 222, 250, 250, 264, 264, 296, 296, 304, 304, 321, 321, 371, 371, 454, 454, 482, 482, 495, 495, 551, 551, 582, 582, 645, 645, 655, 655]}, "(0, 0, ζ)": {"ζ = 0": [-36, -10, 0, 0, 0, 23, 42, 42, 58, 58, 66, 68, 68, 95, 95, 99, 99, 104, 127, 128, 131, 133, 138, 141, 161, 163, 163, 168, 186, 186, 192, 216, 224, 224, 244, 244, 255, 282, 282, 288, 288, 301, 301, 321, 364, 393, 455, 458, 479, 498, 498, 502, 502, 512, 564, 629, 629, 652, 652, 658], "ζ = 1/4*": [-23, -22, 26, 26, 29, 29, 42, 49, 49, 59, 69, 69, 69, 81, 81, 105, 110, 110, 114, 120, 127, 133, 135, 147, 149, 161, 161, 165, 178, 178, 213, 213, 214, 231, 234, 234, 259, 285, 293, 293, 301, 314, 314, 344, 347, 406, 442, 459, 472, 494, 494, 500, 500, 509, 588, 631, 631, 647, 647, 648], "ζ = 1/2": [18, 18, 31, 31, 31, 31, 44, 44, 51, 51, 74, 74, 75, 75, 91, 91, 99, 99, 120, 120, 124, 124, 133, 133, 153, 153, 157, 157, 172, 172, 215, 215, 225, 225, 251, 251, 254, 254, 302, 302, 312, 312, 335, 335, 399, 399, 433, 433, 488, 488, 495, 495, 497, 497, 622, 622, 634, 634, 640, 640]}}, "density_of_states": {"bin_width_cm-1": 40, "percent_of_modes": [5, 15, 10, 12, 8, 6, 4, 8, 4, 2, 2, 3, 7, 3, 2, 3, 4], "percent_imaginary": 1.0}, "mean_frequency_cm-1": null, "zero_point_energy_meV_per_atom": null, "vibrational_entropy_J_per_K_mol_atoms": null, "isochoric_heat_capacity_J_per_K_mol_atoms": null}, "ground_state": {"method": "r²SCAN", "program": "our DFT code", "energy_above_hull_meV_per_atom": 13, "magnetic_order": "none"}, "notes_on_the_results": {"notes": ["There are imaginary modes at 2 of the 6 wavevectors that were calculated. The lowest calculated mode is 36i cm⁻¹ at Γ. It has 83% of its kinetic energy on Bi and 17% on O, and moves the atoms mostly perpendicular to c. O moves furthest. So the crystal would distort at 0 K, unless zero-point motion prevents it. Heat can make such a structure stable, which harmonic phonons can't show.", "The sums over the modes don't count as values, since they need every mode to be real. With every imaginary mode, which is 1.0% of all, taken as a real one of the same size, the sums over the zone give a mean frequency of 251 cm⁻¹, a zero-point energy of 46.7 meV per atom, and at 298 K an entropy of 31.0 and a heat capacity of 21.3 J/(K·mol of atoms).", "The remaining notes are on the crystal's structure and ground state.", "The crystal lies 13 meV per atom above another structure of this formula, a measured one (COD 1526458) in space group P2_1/c."]}, "run_times": {"this_property": ["Our DFT code, r²SCAN single point (20 atoms, 64 k-points): 18 s on 4 vCPUs (AMD EPYC).", "Our DFT code, r²SCAN single point, 43 runs: from 9 s (20 atoms, 64 k-points) to 97 s (40 atoms, 32 k-points) on 16 vCPUs, summing to 27 min.", "Our DFT code, r²SCAN DFPT permittivity and Born charges with their ground state (20 atoms, 48 k-points, further k-points of its own for the field's response): 42 s on 16 vCPUs (Intel Xeon).", "phonopy, phonon spectrum and thermal properties from given force constants (20 atoms): 3 s on 4 vCPUs (AMD EPYC).", "phonopy, phonon density of states from given force constants (20 atoms): 2 s on 4 vCPUs (AMD EPYC).", "phonopy, phonon dispersion from given force constants (20 atoms): 1 s on 4 vCPUs (AMD EPYC).", "Together these used 7.4 vCPU-hours."]}}